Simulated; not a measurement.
{"material": "amorphous SiO₂/largely crystalline HfO₂ with an oxide layer of 75% W and 25% Na", "family": "dipole layers between amorphous silica and largely crystalline hafnia", "design": {"dopant": "W", "codopant": "Na", "share": 25}, "added_cations_1e14_per_cm2": {"Na": 1.81, "W": 5.44}, "method": "Learned potentials made this structure. NEP89 quenched the two films, and PET-MAD relaxed them, and then, with every mass set to 25 u, melted the middle of the stack at 5000 K, held it at 3200 K for 4.5 ps, cooled it to 1400 K in 9 ps and then to 100 K, and relaxed it. r²SCAN at 500 eV (PAW, Γ point, dipole correction) then relaxed it for up to 12 steps, towards 0.12 eV/Å. Atoms tagged 0 stayed where the potentials put them, and those tagged 2 moved as one body. The undoped stacks' and crystalline oxides' values were calculated beforehand in the DFT code, with the same PAW files. A threshold shift is the vacuum step of a blank, which is the same stack with a layer of HfO₂, less this stack's.", "check_against_measurements": "This method missed its check: for six elements, differences between mean shifts were 0.32 V off, where 0.25 was allowed and predicting no change gives 0.44. That supports a large change's direction, and not its size. The other quantities are unchecked. No measured shift was compared for Na. No measured shift was compared for W.", "limits": "There is no silicon channel, gate metal or fixed charge, and the layer was put at the interface by hand. The potentials have no explicit long-range electrostatics. PET-MAD's energies favour large dipoles more than r²SCAN's do, so it probably exaggerates differences between layers. The slab's free faces can set its gap. The melt's height is fixed by an assumed volume for each oxide, which the added thickness mostly repeats.", "note": "This is one small glass. Its step scatters from glass to glass by 0.6 to 1.2 V, depending on the layer, so only the mean of many is a prediction. A state's shares are as the DFT code divides it among the atoms, and another division would give other shares.", "zero_of_the_shifts": "The blank only adds HfO₂ to HfO₂, which should shift nothing, yet its vacuum step lies 0.26 ± 0.05 V from that of the stack with no layer, for an unknown cause. So the zero of these shifts is unsure by about that much, and those from the blank were mostly more negative than the measured ones.", "threshold_shift_of_all_cells_V": {"mean": -0.614, "standard_error": 0.08, "cells": 126, "mean_from_the_stack_with_no_layer": -0.355}, "r2SCAN": {"vacuum_step_hafnia_less_silica_eV": 0.149, "slab_gap_eV": 2.121, "highest_filled_state_shares": {"Si": 0.0, "O": 0.95, "Hf": 0.05, "W": 0.0, "Na": 0.0}, "lowest_empty_state_shares": {"Si": 0.01, "O": 0.38, "Hf": 0.0, "W": 0.6, "Na": 0.0}, "threshold_shift_V": -1.629, "largest_force_left_eV_per_angstrom": 0.121, "dopants": {"Na": {"effective_coordination_number": 5.48, "oxygen_bond_angstrom": 2.538, "share_of_its_oxygens_on_Si": 0.5, "share_of_its_oxygens_on_Hf": 0.33}, "W": {"effective_coordination_number": 4.02, "oxygen_bond_angstrom": 1.8, "share_of_its_oxygens_on_Si": 0.18, "share_of_its_oxygens_on_Hf": 0.27}}, "Si_O_Si_bridges": 46, "oxygens_on_one_Si": 4, "O_O_bonds": 0}, "structure_from_the_learned_potentials": {"cell_angstrom": [10.5, 10.5, 30.0], "elements": "Si O Si O O O O O O Si O O Si O O O Si O O O Si O O O Si O O O O O Si O Si Si Si Si Si Si O O O O O Si Si O O O Si O O Si O Si Si O O Si O Si O O O O Si O O O O O Si O O Hf O O O O O O O O Hf Hf O Hf O O Hf O O O O O O O O O Hf Hf Hf Hf Hf Hf Hf O Hf O O O O O Hf Hf Hf Hf O O O Hf O O O Hf O O O Hf O O O O O Hf Hf O O O O Hf O Hf O O W O O O O O O W O Na O O W O O O O W O Na O O O O W W O", "tags": "001010011000010001111111000001010000111000110110110101100110010001101110211221221112112121212112221212111221111211212211222211222212122112121221111111111111111111111111111", "positions_angstrom": [[4.132, 8.754, 5.854], [2.688, 8.373, 5.152], [10.206, 1.223, 13.63], [7.721, 10.191, 6.215], [8.255, 3.424, 19.032], [3.812, 10.216, 6.462], [1.936, 1.716, 5.972], [3.714, 3.381, 9.808], [3.72, 0.627, 12.712], [5.612, 3.394, 6.566], [0.353, 2.418, 8.062], [10.269, 0.332, 6.568], [8.254, 7.881, 8.39], [9.478, 2.55, 10.246], [8.756, 3.938, 7.824], [3.432, 5.638, 8.272], [9.342, 2.672, 8.656], [2.18, 1.34, 10.689], [9.031, 7.139, 15.775], [5.99, 5.383, 9.811], [0.507, 6.127, 11.191], [5.89, 3.509, 11.166], [8.27, 4.364, 11.417], [1.238, 6.434, 9.781], [0.407, 1.832, 6.524], [3.043, 1.366, 8.242], [9.001, 9.326, 8.372], [4.945, 4.82, 6.143], [0.233, 7.231, 5.474], [7.967, 8.83, 12.017], [9.237, 6.753, 5.912], [9.633, 6.991, 11.364], [8.638, 3.799, 6.198], [2.546, 6.866, 8.897], [3.883, 5.871, 6.717], [1.753, 7.31, 6.0], [7.577, 9.976, 13.098], [6.78, 4.904, 11.206], [4.763, 1.031, 10.344], [9.83, 2.774, 5.697], [2.514, 5.866, 5.822], [5.71, 3.415, 8.17], [0.881, 0.483, 12.729], [2.282, 0.366, 11.986], [7.04, 8.724, 5.996], [5.678, 5.167, 17.4], [8.944, 0.253, 13.336], [8.46, 1.379, 8.178], [5.241, 3.918, 9.65], [9.924, 2.616, 12.857], [4.424, 7.41, 6.742], [8.049, 7.347, 11.394], [5.634, 8.903, 5.192], [3.609, 8.275, 11.404], [9.619, 3.51, 11.555], [9.16, 6.843, 7.535], [8.917, 5.226, 5.484], [3.42, 1.789, 9.744], [7.757, 7.468, 9.824], [3.354, 1.25, 6.673], [6.888, 8.104, 7.518], [6.954, 6.335, 12.024], [7.098, 3.296, 5.901], [4.581, 2.198, 6.162], [8.854, 0.055, 7.328], [1.963, 1.423, 17.304], [2.306, 9.294, 11.5], [1.863, 7.658, 7.619], [4.957, 9.168, 11.446], [3.736, 7.274, 12.676], [5.018, 0.259, 11.76], [8.114, 7.74, 5.249], [9.203, 1.617, 24.794], [6.78, 5.185, 19.472], [5.388, 8.68, 21.012], [6.394, 1.614, 24.844], [9.204, 5.119, 24.791], [8.116, 8.626, 21.175], [1.464, 3.365, 23.032], [3.96, 8.615, 24.795], [2.823, 8.627, 21.194], [8.089, 5.071, 21.12], [6.84, 8.639, 19.529], [10.498, 10.364, 24.42], [8.126, 1.662, 21.147], [4.333, 3.356, 20.766], [3.954, 1.622, 24.79], [5.778, 3.343, 19.325], [7.832, 1.616, 23.321], [9.243, 9.832, 16.48], [3.995, 6.864, 22.835], [0.491, 6.867, 19.102], [9.21, 8.617, 24.794], [0.526, 3.831, 15.451], [9.339, 5.165, 13.809], [3.951, 5.119, 24.795], [6.393, 5.115, 24.845], [3.989, 3.372, 22.835], [6.835, 1.578, 19.529], [5.248, 6.866, 24.42], [4.253, 10.377, 20.729], [2.583, 5.117, 23.319], [9.544, 3.423, 20.63], [9.531, 6.876, 20.647], [4.283, 6.92, 20.739], [6.714, 3.366, 23.031], [0.001, 6.866, 24.416], [8.156, 6.877, 19.219], [0.148, 8.709, 20.806], [5.382, 5.158, 20.972], [0.137, 1.581, 20.795], [9.24, 3.364, 22.837], [1.684, 5.177, 19.45], [1.714, 1.732, 19.48], [7.831, 5.116, 23.32], [1.68, 8.598, 19.474], [9.243, 10.364, 22.836], [1.145, 5.116, 24.842], [6.422, 0.461, 12.538], [9.475, 10.396, 20.689], [1.144, 1.615, 24.848], [6.4, 8.617, 24.846], [6.718, 10.365, 23.028], [5.244, 3.366, 24.418], [8.132, 10.362, 19.24], [0.367, 10.367, 18.76], [6.719, 6.867, 23.034], [5.251, 10.364, 24.419], [1.468, 10.366, 23.032], [3.994, 10.362, 22.837], [0.559, 3.462, 19.169], [9.244, 6.867, 22.834], [8.752, 4.628, 16.62], [2.587, 8.617, 23.32], [2.58, 1.616, 23.321], [2.849, 1.615, 21.202], [2.851, 5.135, 21.126], [1.47, 6.868, 23.026], [7.18, 9.202, 14.484], [10.494, 3.364, 24.421], [0.13, 5.158, 20.922], [7.836, 8.616, 23.322], [1.151, 8.614, 24.843], [2.847, 10.361, 19.273], [2.567, 6.181, 13.778], [1.163, 6.368, 14.987], [1.356, 6.724, 12.407], [2.643, 5.107, 17.477], [3.063, 3.251, 19.24], [8.372, 2.345, 15.169], [5.622, 10.407, 19.127], [0.644, 0.302, 16.872], [2.676, 4.558, 13.337], [10.256, 9.505, 10.987], [5.391, 1.572, 21.024], [4.195, 3.33, 15.922], [8.387, 2.748, 16.85], [5.695, 6.944, 19.273], [2.964, 7.017, 19.235], [3.928, 6.172, 15.141], [1.451, 9.285, 16.626], [4.145, 4.939, 16.547], [3.512, 7.643, 9.922], [4.393, 1.493, 17.241], [0.332, 4.541, 11.297], [0.298, 0.999, 15.111], [6.861, 1.914, 17.366], [6.93, 8.472, 17.295], [10.067, 5.247, 15.354], [8.096, 8.616, 16.012], [9.729, 1.754, 17.422]]}, "structure_after_r2SCAN": {"cell_angstrom": [10.5, 10.5, 30.0], "elements": "Si O Si O O O O O O Si O O Si O O O Si O O O Si O O O Si O O O O O Si O Si Si Si Si Si Si O O O O O Si Si O O O Si O O Si O Si Si O O Si O Si O O O O Si O O O O O Si O O Hf O O O O O O O O Hf Hf O Hf O O Hf O O O O O O O O O Hf Hf Hf Hf Hf Hf Hf O Hf O O O O O Hf Hf Hf Hf O O O Hf O O O Hf O O O Hf O O O O O Hf Hf O O O O Hf O Hf O O W O O O O O O W O Na O O W O O O O W O Na O O O O W W O", "tags": "001010011000010001111111000001010000111000110110110101100110010001101110211221221112112121212112221212111221111211212211222211222212122112121221111111111111111111111111111", "positions_angstrom": [[4.132, 8.754, 5.854], [2.688, 8.373, 5.152], [10.277, 1.439, 13.628], [7.721, 10.191, 6.215], [8.204, 4.183, 19.094], [3.812, 10.216, 6.462], [1.936, 1.716, 5.972], [3.706, 3.436, 9.782], [3.904, 0.78, 12.648], [5.612, 3.394, 6.566], [0.353, 2.418, 8.062], [10.269, 0.332, 6.568], [8.254, 7.881, 8.39], [9.488, 2.61, 10.234], [8.756, 3.938, 7.824], [3.432, 5.638, 8.272], [9.342, 2.672, 8.656], [2.243, 1.384, 10.712], [9.071, 7.757, 15.732], [5.96, 5.452, 9.736], [0.538, 6.18, 11.145], [5.893, 3.611, 11.145], [8.287, 4.504, 11.271], [1.22, 6.36, 9.693], [0.407, 1.832, 6.524], [3.043, 1.366, 8.242], [9.001, 9.326, 8.372], [4.945, 4.82, 6.143], [0.233, 7.231, 5.474], [8.016, 8.787, 12.231], [9.237, 6.753, 5.912], [9.666, 7.015, 11.416], [8.638, 3.799, 6.198], [2.546, 6.866, 8.897], [3.883, 5.871, 6.717], [1.753, 7.31, 6.0], [7.689, 10.135, 13.055], [6.774, 5.01, 11.132], [4.836, 1.12, 10.238], [9.83, 2.774, 5.697], [2.514, 5.866, 5.822], [5.71, 3.415, 8.17], [1.125, 0.745, 12.983], [2.399, 0.499, 12.059], [7.04, 8.724, 5.996], [5.37, 5.835, 17.624], [9.142, 0.285, 13.314], [8.46, 1.379, 8.178], [5.234, 3.968, 9.628], [9.809, 2.748, 12.825], [4.424, 7.41, 6.742], [8.09, 7.397, 11.427], [5.634, 8.903, 5.192], [3.646, 8.362, 11.418], [9.602, 3.613, 11.496], [9.16, 6.843, 7.535], [8.917, 5.226, 5.484], [3.44, 1.836, 9.722], [7.794, 7.518, 9.855], [3.354, 1.25, 6.673], [6.888, 8.104, 7.518], [6.928, 6.398, 11.99], [7.098, 3.296, 5.901], [4.581, 2.198, 6.162], [8.854, 0.055, 7.328], [1.799, 2.144, 17.398], [2.387, 9.388, 11.735], [1.863, 7.658, 7.619], [4.997, 9.261, 11.36], [3.86, 7.332, 12.662], [5.138, 0.355, 11.646], [8.114, 7.74, 5.249], [9.137, 2.429, 24.894], [6.694, 5.984, 19.603], [5.317, 9.482, 21.108], [6.328, 2.426, 24.945], [9.138, 5.931, 24.892], [8.033, 9.404, 21.27], [1.398, 4.178, 23.133], [3.893, 9.427, 24.896], [2.764, 9.429, 21.293], [8.023, 5.858, 21.207], [6.752, 9.419, 19.634], [10.432, 11.176, 24.521], [8.074, 2.469, 21.246], [4.263, 4.166, 20.877], [3.888, 2.434, 24.89], [5.752, 4.137, 19.515], [7.765, 2.428, 23.422], [9.17, 10.426, 16.513], [3.929, 7.677, 22.936], [0.381, 7.682, 19.224], [9.144, 9.429, 24.895], [0.489, 4.398, 15.489], [9.245, 5.619, 13.835], [3.885, 5.931, 24.896], [6.327, 5.927, 24.946], [3.923, 4.184, 22.936], [6.742, 2.351, 19.664], [5.182, 7.678, 24.521], [4.156, 11.165, 20.829], [2.517, 5.929, 23.42], [9.466, 4.194, 20.712], [9.439, 7.666, 20.765], [4.202, 7.717, 20.842], [6.648, 4.178, 23.132], [-0.065, 7.678, 24.517], [8.078, 7.661, 19.318], [0.076, 9.501, 20.963], [5.313, 5.975, 21.098], [0.07, 2.31, 20.756], [9.174, 4.177, 22.938], [1.571, 6.006, 19.571], [1.684, 2.593, 19.518], [7.765, 5.928, 23.421], [1.582, 9.374, 19.619], [9.177, 11.176, 22.937], [1.078, 5.928, 24.943], [6.612, 0.566, 12.288], [9.382, 11.163, 20.811], [1.078, 2.427, 24.949], [6.334, 9.429, 24.947], [6.651, 11.177, 23.129], [5.177, 4.178, 24.519], [8.037, 11.134, 19.358], [0.235, 10.89, 18.724], [6.653, 7.679, 23.135], [5.185, 11.176, 24.52], [1.401, 11.178, 23.133], [3.928, 11.175, 22.938], [0.489, 4.265, 19.264], [9.178, 7.679, 22.935], [8.721, 5.299, 16.668], [2.52, 9.429, 23.421], [2.514, 2.428, 23.422], [2.775, 2.471, 21.261], [2.784, 5.926, 21.223], [1.404, 7.68, 23.127], [7.126, 9.692, 14.528], [10.428, 4.177, 24.522], [0.049, 5.945, 21.023], [7.77, 9.428, 23.422], [1.085, 9.426, 24.944], [2.727, 11.162, 19.366], [2.611, 6.369, 13.768], [1.126, 6.896, 14.778], [1.485, 6.857, 12.241], [2.281, 5.879, 17.516], [3.046, 4.11, 19.266], [8.083, 3.068, 15.282], [5.509, 11.173, 19.207], [0.552, 0.947, 16.95], [2.622, 4.715, 13.442], [10.752, 8.682, 13.135], [5.306, 2.34, 21.136], [3.932, 3.763, 16.335], [8.253, 3.425, 16.957], [5.606, 7.734, 19.368], [2.87, 7.795, 19.333], [3.824, 6.41, 15.208], [1.47, 10.06, 16.46], [3.863, 5.417, 16.815], [3.428, 7.716, 9.949], [4.327, 1.729, 17.355], [0.358, 4.601, 11.344], [0.112, 1.588, 15.161], [6.738, 2.62, 17.533], [6.892, 9.09, 17.364], [10.003, 5.784, 15.361], [8.056, 9.18, 16.075], [9.597, 2.392, 17.456]]}, "run_times": ["melt and quench of 2 cells with the learned potential PET-MAD, 64 runs (171 atoms): 2,325 to 6,696 s each on 4 vCPUs (AMD EPYC, Intel Xeon).", "r²SCAN relaxation, 127 runs (171 atoms): 141 to 1,203 s each on 16 vCPUs (AMD EPYC, Intel Xeon).", "HSE06 single point, 4 runs (171 atoms): 728 to 1,085 s each on 16 vCPUs (AMD EPYC, Intel Xeon)."]}